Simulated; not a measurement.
{"formula": "BiCu2Te2", "space_group": "P6_3/mmc", "property": "plasma frequency and Fermi velocity", "method": {"name": "r²SCAN+rVV10", "program": "The DFT code and BoltzTraP2 26.3.1", "known_error": "In our tests on 28 metals, its plasma frequencies missed the measured ones by 13% in the median and were mostly too high, most of all in the magnets Fe and FeSn, at 1.7 and 2.6 times the measured."}, "notes": ["BoltzTraP2 interpolated the bands from 9373 irreducible k-points. The sums over the Fermi surface are at 300 K, without spin–orbit coupling. The plasma frequency is Drude's, unscreened. All electrons are taken to have one mean free path λ, which isn't calculated. Correlations that make electrons heavier are left out."], "caution": "Some of these results are doubtful; see the notes after them.", "structure": {"cell": {"a": 4.184, "c": 15.713}, "sites": [["Bi", "2c", "1/3", "2/3", 0.25], ["Cu", "4e", 0, 0, 0.1562], ["Te", "4f", "1/3", "2/3", 0.5923]], "relaxed_in": "r²SCAN+rVV10", "starting_structure": "a calculated one from the Alexandria database"}, "values": {"plasma_frequency_eV": 3.39, "rms_fermi_velocity_1e5_m_per_s": 5.66, "resistivity_times_mean_free_path_1e-16_ohm_m2": 25.5, "lowest_plasma_frequency_eV": 3.38, "highest_plasma_frequency_eV": 3.42, "resistivity_times_mean_free_path_along_best_axis_1e-16_ohm_m2": 25.0, "resistivity_times_mean_free_path_along_worst_axis_1e-16_ohm_m2": 26.5}, "ground_state": {"method": "r²SCAN+rVV10", "program": "dft", "energy_above_hull_meV_per_atom": 96, "magnetic_order": "none"}, "notes_on_the_results": {"notes": ["The plasma frequency is 3.38 eV in the ab plane and 3.42 along c, with a root mean square of 3.39. On their own k-mesh, these sums have 0.33 states per eV and atom at the Fermi level.", "The resistivity times λ is 25.0 × 10⁻¹⁶ Ω m² in the ab plane and 26.5 along c, with a harmonic mean of 25.5.", "These figures aren't quite converged: between the two densest k-meshes that were used, the lowest, the middle and the highest plasma frequency differ by 0.00, 0.00 and 0.34 eV, and their root mean square by 3%."]}, "run_times": {"this_property": ["r²SCAN+rVV10 single point with band energies (10 atoms, 300 k-points, bands at 32 k-points): 27 s on 4 vCPUs (Intel Xeon).", "r²SCAN+rVV10 single point with band energies, 22 runs (10 atoms, 300 k-points): from 14 s (bands at 90 k-points) to 68 s (bands at 1,172 k-points) on 16 vCPUs, summing to 12 min.", "BoltzTraP2, band interpolation and Boltzmann transport, 5 runs (10 atoms, 11 bands): from 5 s (32 irreducible k-points) to 15 s (1,288 irreducible k-points) on 4 vCPUs (AMD EPYC), summing to 36 s.", "BoltzTraP2, band interpolation and Boltzmann transport, 2 runs (10 atoms, 11 bands): 67 s (3,267 irreducible k-points) and 8.6 min (9,373 irreducible k-points) on 32 vCPUs (Intel Xeon).", "Together these used 8.4 vCPU-hours."]}}